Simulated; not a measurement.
{"material": "amorphous SiO₂/largely crystalline HfO₂ with an oxide layer of 50% B and 50% Y", "family": "dipole layers between amorphous silica and largely crystalline hafnia", "design": {"dopant": "B", "codopant": "Y", "share": 50}, "added_cations_1e14_per_cm2": {"B": 3.63, "Y": 3.63}, "method": "Learned potentials made this structure. NEP89 quenched the two films, and PET-MAD relaxed them, and then, with every mass set to 25 u, melted the middle of the stack at 5000 K, held it at 3200 K for 4.5 ps, cooled it to 1400 K in 9 ps and then to 100 K, and relaxed it. r²SCAN at 500 eV (PAW, Γ point, dipole correction) then relaxed it for up to 12 steps, towards 0.12 eV/Å. Atoms tagged 0 stayed where the potentials put them, and those tagged 2 moved as one body. The undoped stacks' and crystalline oxides' values were calculated beforehand in the DFT code, with the same PAW files. A threshold shift is the vacuum step of a blank, which is the same stack with a layer of HfO₂, less this stack's.", "check_against_measurements": "This method missed its check: for six elements, differences between mean shifts were 0.32 V off, where 0.25 was allowed and predicting no change gives 0.44. That supports a large change's direction, and not its size. The other quantities are unchecked. No measured shift was compared for B. Measured with Y alone, in other stacks: −0.14 V for 0.1 nm of its oxide, and −0.22 V for 0.7 nm (Zheng et al., IEEE Transactions on Electron Devices, 2022).", "limits": "There is no silicon channel, gate metal or fixed charge, and the layer was put at the interface by hand. The potentials have no explicit long-range electrostatics. PET-MAD's energies favour large dipoles more than r²SCAN's do, so it probably exaggerates differences between layers. The slab's free faces can set its gap. The melt's height is fixed by an assumed volume for each oxide, which the added thickness mostly repeats.", "note": "This is one small glass. Its step scatters from glass to glass by 0.6 to 1.2 V, depending on the layer, so only the mean of many is a prediction. A state's shares are as the DFT code divides it among the atoms, and another division would give other shares.", "zero_of_the_shifts": "The blank only adds HfO₂ to HfO₂, which should shift nothing, yet its vacuum step lies 0.26 ± 0.05 V from that of the stack with no layer, for an unknown cause. So the zero of these shifts is unsure by about that much, and those from the blank were mostly more negative than the measured ones. This layer's mean shift is negative from the blank and positive from the stack with no layer, so the calculation doesn't show which way it moves a threshold.", "threshold_shift_of_all_cells_V": {"mean": -0.194, "standard_error": 0.08, "cells": 128, "mean_from_the_stack_with_no_layer": 0.071}, "r2SCAN": {"vacuum_step_hafnia_less_silica_eV": 0.256, "slab_gap_eV": 3.845, "highest_filled_state_shares": {"Si": 0.0, "O": 0.96, "Hf": 0.04, "B": 0.0, "Y": 0.0}, "lowest_empty_state_shares": {"Si": 0.17, "O": 0.66, "Hf": 0.04, "B": 0.01, "Y": 0.11}, "threshold_shift_V": -1.108, "largest_force_left_eV_per_angstrom": 0.069, "dopants": {"B": {"effective_coordination_number": 2.95, "oxygen_bond_angstrom": 1.37, "share_of_its_oxygens_on_Si": 0.18, "share_of_its_oxygens_on_Hf": 0.55}, "Y": {"effective_coordination_number": 4.74, "oxygen_bond_angstrom": 2.243, "share_of_its_oxygens_on_Si": 0.33, "share_of_its_oxygens_on_Hf": 0.53}}, "Si_O_Si_bridges": 44, "oxygens_on_one_Si": 8, "O_O_bonds": 0}, "structure_from_the_learned_potentials": {"cell_angstrom": [10.5, 10.5, 29.0], "elements": "Si O Si O O O O O O Si O O O O Si Si O Si O Si O O O O Si O Si Si O O Si O O Si Si Si O O O Si O Si O O O Si Si Si Si O O O O O O O O O O O Si Si O O Si O O Si O O O O O O O Hf Hf O O Hf O O O Hf O O Hf O Hf O O Hf O Hf O O Hf Hf O O Hf O O Hf O O O O Hf Hf Hf O O O O O Hf O Hf O O O O O O O O Hf Hf O O O Hf Hf Hf O O O O O O Hf Hf O O O B B Y O B Y B O O O O O O Y O Y O O", "tags": "00010100001101010001111001111001111101100101001000011001000111011110001111212111112121212121211111221211212122221112212222211211122122121222122211111111111111111111", "positions_angstrom": [[9.522, 5.212, 6.55], [1.116, 10.161, 7.76], [8.882, 2.516, 6.543], [2.147, 8.916, 11.614], [2.77, 6.05, 5.717], [8.176, 2.926, 12.505], [8.828, 3.955, 5.766], [6.67, 3.954, 9.116], [2.35, 8.626, 5.835], [1.227, 9.735, 6.171], [0.822, 7.041, 12.775], [9.204, 5.326, 12.662], [7.623, 1.512, 6.276], [4.253, 8.463, 10.082], [9.323, 7.994, 6.49], [3.357, 4.432, 9.285], [2.025, 3.406, 5.455], [4.542, 7.228, 9.0], [2.175, 1.933, 7.506], [3.404, 9.697, 10.768], [8.329, 0.849, 10.878], [0.932, 1.806, 9.811], [2.581, 2.278, 12.015], [5.944, 7.46, 8.182], [6.15, 8.318, 6.802], [3.972, 10.465, 12.098], [10.207, 6.201, 13.599], [9.947, 7.746, 9.619], [2.85, 0.163, 9.583], [8.635, 5.38, 7.918], [1.447, 2.0, 6.048], [7.12, 9.077, 10.394], [6.106, 2.163, 11.054], [7.358, 7.646, 11.161], [9.28, 3.934, 11.846], [1.5, 2.842, 10.988], [1.71, 0.561, 5.328], [4.25, 3.117, 9.605], [5.993, 6.765, 11.337], [3.375, 7.465, 6.286], [9.518, 6.581, 5.707], [7.398, 1.576, 11.984], [7.717, 8.217, 6.382], [4.276, 5.742, 9.585], [3.365, 7.484, 7.911], [2.111, 4.739, 6.431], [1.819, 7.297, 11.541], [8.258, 4.146, 8.893], [6.875, 0.624, 7.442], [3.033, 4.495, 7.727], [9.944, 7.774, 7.996], [8.947, 9.627, 13.751], [0.233, 3.28, 11.902], [5.924, 9.937, 6.894], [8.842, 2.826, 8.141], [9.746, 9.319, 10.048], [4.935, 7.755, 5.83], [0.576, 4.932, 6.93], [10.242, 9.147, 5.801], [0.875, 7.134, 10.192], [8.312, 10.072, 9.876], [5.779, 2.68, 9.52], [5.98, 1.523, 8.434], [8.63, 7.013, 10.303], [4.795, 6.234, 12.428], [8.941, 4.252, 10.319], [9.344, 7.363, 14.381], [1.67, 0.915, 8.658], [10.326, 1.927, 6.171], [8.086, 10.448, 8.287], [2.05, 4.204, 10.213], [3.233, 6.539, 11.859], [5.009, 5.567, 16.009], [5.912, 7.28, 17.61], [1.445, 4.7, 23.668], [2.991, 2.279, 19.476], [8.451, 6.145, 22.138], [2.321, 9.119, 18.703], [9.825, 4.809, 18.63], [8.869, 0.102, 17.977], [0.376, 0.264, 14.499], [1.445, 3.698, 19.76], [6.694, 2.309, 21.662], [10.206, 2.706, 19.657], [1.439, 2.256, 23.605], [5.052, 4.643, 12.739], [3.194, 3.552, 23.244], [0.154, 9.856, 17.098], [6.695, 3.559, 23.248], [2.922, 8.603, 15.534], [4.948, 9.95, 23.664], [1.712, 5.246, 18.449], [10.192, 7.552, 21.647], [3.435, 7.806, 19.635], [8.51, 1.108, 19.881], [8.13, 6.126, 19.838], [6.75, 2.258, 19.359], [1.528, 8.443, 17.112], [6.698, 10.279, 21.851], [8.451, 9.957, 23.662], [5.012, 5.329, 18.046], [3.198, 5.023, 21.852], [0.541, 6.703, 17.228], [6.675, 7.825, 19.448], [10.195, 10.278, 21.841], [3.454, 4.1, 18.439], [3.193, 2.302, 21.656], [5.078, 8.912, 19.775], [4.949, 0.893, 22.142], [10.198, 8.806, 23.23], [1.446, 0.89, 22.13], [10.187, 2.306, 21.651], [4.779, 0.791, 16.644], [5.684, 2.516, 14.793], [1.742, 6.42, 20.007], [8.447, 2.264, 23.614], [4.949, 6.141, 22.141], [5.008, 7.048, 13.828], [3.2, 8.804, 23.234], [6.709, 7.557, 21.656], [3.202, 7.55, 21.652], [3.2, 10.275, 21.844], [4.942, 4.702, 23.672], [0.384, 5.273, 14.671], [9.978, 1.856, 17.901], [1.448, 7.509, 23.6], [4.91, 1.591, 19.879], [9.969, 5.126, 16.444], [6.465, 0.737, 15.569], [8.458, 7.513, 23.613], [6.698, 5.029, 21.859], [4.996, 6.26, 19.922], [8.446, 0.897, 22.136], [1.448, 6.136, 22.134], [4.868, 7.7, 15.778], [4.941, 2.259, 23.618], [8.334, 3.701, 19.93], [4.954, 7.51, 23.611], [8.448, 4.707, 23.669], [10.197, 5.023, 21.848], [1.366, 1.225, 20.011], [6.704, 8.807, 23.24], [10.194, 3.553, 23.24], [1.449, 9.95, 23.655], [8.206, 4.667, 15.801], [2.697, 1.517, 17.489], [3.538, 1.159, 16.437], [8.685, 8.318, 13.624], [6.369, 4.536, 14.739], [7.834, 7.894, 12.671], [8.693, 4.96, 19.446], [0.85, 1.7, 16.286], [9.544, 10.452, 14.673], [6.663, 0.86, 13.19], [7.159, 1.143, 17.562], [8.73, 0.516, 15.639], [5.98, 9.286, 15.397], [8.089, 8.999, 18.77], [2.928, 1.149, 15.146], [4.567, 2.208, 12.818], [6.248, 3.839, 18.305], [2.403, 9.998, 13.805], [0.932, 3.864, 16.834], [3.198, 6.721, 17.801]]}, "structure_after_r2SCAN": {"cell_angstrom": [10.5, 10.5, 29.0], "elements": "Si O Si O O O O O O Si O O O O Si Si O Si O Si O O O O Si O Si Si O O Si O O Si Si Si O O O Si O Si O O O Si Si Si Si O O O O O O O O O O O Si Si O O Si O O Si O O O O O O O Hf Hf O O Hf O O O Hf O O Hf O Hf O O Hf O Hf O O Hf Hf O O Hf O O Hf O O O O Hf Hf Hf O O O O O Hf O Hf O O O O O O O O Hf Hf O O O Hf Hf Hf O O O O O O Hf Hf O O O B B Y O B Y B O O O O O O Y O Y O O", "tags": "00010100001101010001111001111001111101100101001000011001000111011110001111212111112121212121211111221211212122221112212222211211122122121222122211111111111111111111", "positions_angstrom": [[9.522, 5.212, 6.55], [1.116, 10.161, 7.76], [8.882, 2.516, 6.543], [2.22, 9.046, 11.418], [2.77, 6.05, 5.717], [8.126, 3.066, 12.446], [8.828, 3.955, 5.766], [6.67, 3.954, 9.116], [2.35, 8.626, 5.835], [1.227, 9.735, 6.171], [0.717, 7.345, 12.564], [9.217, 5.429, 12.539], [7.623, 1.512, 6.276], [4.328, 8.516, 9.999], [9.323, 7.994, 6.49], [3.344, 4.424, 9.288], [2.025, 3.406, 5.455], [4.542, 7.228, 9.0], [2.175, 1.933, 7.506], [3.525, 9.785, 10.629], [8.402, 1.024, 10.755], [0.896, 1.762, 9.806], [2.498, 2.176, 11.996], [5.944, 7.46, 8.182], [6.15, 8.318, 6.802], [4.139, 10.571, 11.893], [10.288, 6.319, 13.396], [9.945, 7.817, 9.607], [2.949, 0.238, 9.454], [8.635, 5.38, 7.918], [1.447, 2.0, 6.048], [7.168, 9.211, 10.465], [6.111, 2.192, 11.054], [7.356, 7.743, 11.171], [9.298, 4.003, 11.799], [1.458, 2.806, 10.975], [1.71, 0.561, 5.328], [4.249, 3.119, 9.613], [5.994, 6.844, 11.219], [3.375, 7.465, 6.286], [9.518, 6.581, 5.707], [7.45, 1.649, 11.91], [7.717, 8.217, 6.382], [4.269, 5.736, 9.568], [3.365, 7.484, 7.911], [2.111, 4.739, 6.431], [1.817, 7.447, 11.398], [8.258, 4.146, 8.893], [6.875, 0.624, 7.442], [3.033, 4.495, 7.727], [9.944, 7.774, 7.996], [9.291, 9.561, 13.503], [0.206, 3.274, 11.894], [5.924, 9.937, 6.894], [8.842, 2.826, 8.141], [9.785, 9.396, 10.026], [4.935, 7.755, 5.83], [0.576, 4.932, 6.93], [10.242, 9.147, 5.801], [0.901, 7.205, 10.057], [8.359, 10.16, 9.879], [5.777, 2.682, 9.521], [5.98, 1.523, 8.434], [8.631, 7.114, 10.307], [4.736, 6.35, 12.284], [9.005, 4.298, 10.267], [9.388, 7.333, 14.338], [1.67, 0.915, 8.658], [10.326, 1.927, 6.171], [8.086, 10.448, 8.287], [2.036, 4.158, 10.203], [3.16, 6.597, 11.696], [5.483, 5.759, 15.558], [6.415, 7.408, 17.169], [1.828, 4.974, 23.137], [3.37, 2.567, 18.963], [8.833, 6.42, 21.607], [2.66, 9.415, 18.288], [10.187, 5.064, 18.186], [9.204, 0.362, 17.505], [0.497, 0.608, 14.028], [1.844, 3.995, 19.219], [7.076, 2.584, 21.131], [10.608, 2.986, 19.138], [1.822, 2.531, 23.074], [5.005, 4.768, 12.601], [3.577, 3.827, 22.713], [0.504, 10.187, 16.592], [7.078, 3.834, 22.717], [3.097, 8.965, 15.144], [5.331, 10.225, 23.133], [2.183, 5.526, 17.915], [10.575, 7.826, 21.116], [3.857, 8.127, 19.128], [8.9, 1.355, 19.381], [8.49, 6.368, 19.333], [7.134, 2.485, 18.897], [1.82, 8.746, 16.72], [7.081, 10.554, 21.32], [8.834, 10.232, 23.131], [5.507, 5.542, 17.606], [3.581, 5.298, 21.321], [0.958, 6.937, 16.745], [7.102, 8.081, 18.951], [10.578, 10.553, 21.31], [3.895, 4.373, 17.92], [3.576, 2.577, 21.126], [5.505, 9.202, 19.175], [5.331, 1.168, 21.611], [10.581, 9.08, 22.699], [1.829, 1.165, 21.599], [10.57, 2.58, 21.12], [4.933, 0.754, 16.171], [5.924, 2.636, 14.497], [2.179, 6.704, 19.445], [8.829, 2.538, 23.083], [5.331, 6.416, 21.61], [4.852, 7.327, 13.543], [3.582, 9.079, 22.704], [7.091, 7.832, 21.125], [3.585, 7.825, 21.121], [3.583, 10.55, 21.313], [5.325, 4.977, 23.141], [0.682, 5.373, 14.262], [10.252, 2.17, 17.365], [1.831, 7.784, 23.069], [5.275, 1.86, 19.358], [10.293, 5.348, 16.092], [6.699, 0.761, 15.241], [8.841, 7.788, 23.082], [7.08, 5.304, 21.328], [5.373, 6.528, 19.429], [8.829, 1.172, 21.605], [1.83, 6.411, 21.603], [5.065, 7.842, 15.497], [5.324, 2.534, 23.087], [8.707, 3.943, 19.472], [5.336, 7.784, 23.08], [8.83, 4.982, 23.138], [10.58, 5.298, 21.317], [1.729, 1.524, 19.461], [7.086, 9.082, 22.709], [10.576, 3.828, 22.709], [1.832, 10.225, 23.124], [8.636, 4.623, 15.418], [2.991, 1.845, 16.968], [3.797, 1.374, 15.957], [8.769, 8.327, 13.567], [6.801, 4.558, 14.396], [7.802, 7.904, 12.711], [9.046, 5.19, 18.984], [1.127, 2.044, 15.782], [9.761, 10.582, 14.304], [6.931, 0.764, 13.091], [7.41, 1.295, 17.167], [8.914, 0.586, 15.265], [6.324, 9.303, 15.12], [8.549, 9.202, 18.268], [3.233, 1.503, 14.637], [4.503, 2.465, 12.809], [6.707, 4.047, 17.788], [2.502, 10.249, 13.457], [1.323, 4.154, 16.418], [3.7, 7.096, 17.21]]}, "run_times": ["melt and quench of 2 cells with the learned potential PET-MAD, 64 runs (164 atoms): 2,114 to 5,485 s each on 4 vCPUs (AMD EPYC, Intel Xeon).", "r²SCAN relaxation, 128 runs (164 atoms): 118 to 1,173 s each on 16 vCPUs (AMD EPYC, Intel Xeon).", "HSE06 single point, 4 runs (164 atoms): 602 to 1,145 s each on 16 vCPUs (Intel Xeon)."]}